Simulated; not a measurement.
{"formula": "Ca(SCN)2", "space_group": "C2/c", "property": "refractive index and optical absorption", "method": {"name": "r²SCAN by independent particles, moved to HSE06's gap, without excitons, local fields, phonons or spin–orbit coupling", "program": "dft", "known_error": "In our tests on 54 crystals with direct gaps over 1.2 eV, it missed the refractive index measured below the gap by 3% on average, while Abbe numbers were about a quarter too high, and absorption near the edge was often only half the measured."}, "notes": ["Local fields, which are strong in a molecule or a molecular ion, would lower the index most along its bonds, and can halve the birefringence.", "Coordinates of k are in the reciprocal axes of the conventional cell.", "The remaining notes are on the crystal's structure and ground state.", "The gap in r²SCAN is typically 20 to 30% too narrow, by our tests."], "structure": {"cell": {"a": 9.754, "b": 6.404, "c": 7.761, "beta": 90.29}, "sites": [["Ca", "4e", 0, 0.0883, 0.25], ["C", "8f", 0.1162, 0.3599, 0.8979], ["N", "8f", 0.0566, 0.2128, 0.95], ["S", "8f", 0.2006, 0.4426, 0.3233]], "relaxed_in": "r²SCAN", "starting_structure": "a measured one from the Crystallography Open Database"}, "values": {"refractive_index_at_long_wavelengths": 1.99, "electronic_permittivity": 3.96, "refractive_index_at_589_nm": 2.05, "refractive_index_at_589_nm_by_polarisation": {"at 33° from c": 1.72, "at 33° from a": 2.1, "along b": 2.29}, "birefringence_at_long_wavelengths": 0.512, "birefringence_at_589_nm": 0.571, "abbe_number": 23, "onset_of_direct_absorption_at_1_per_μm_eV": 4.87, "onset_above_band_gap_eV": 0.27, "onset_of_direct_absorption_at_10_per_μm_eV": 5.22, "direct_absorption_at_589_nm_per_μm": 0, "efficiency_of_an_ideal_solar_cell_0.5_μm_thick_by_direct_absorption_percent": 0.0}, "ground_state": {"method": "r²SCAN", "program": "dft", "energy_above_hull_meV_per_atom": 193, "magnetic_order": "none"}, "notes_on_the_results": {"notes": ["Every transition is moved up by 0.78 eV, which makes the least direct gap 4.76 eV, as in HSE06. The band gap in HSE06 is 4.59 eV, and without phonons nothing is absorbed between the two.", "The transition across r²SCAN's least direct gap, at the zone-boundary point k = (1, 0, 0), is weak: its Kane energy 2|p|²/m is 0.22 eV, as a mean over polarisations. The first transition at that point whose mean Kane energy is 1 eV or more lies 0.57 eV higher.", "Some polarisation reaches 1 per μm at 4.77 eV, and at 4.98 eV all of them do, a spread of 0.21 eV. The first polarisation lies at 32° from a and the last at 21° from c, 78° apart.", "Up to 12 eV, the mean ε₂, smoothed, has a peak of 11 at 6.0 eV.", "The onsets share the error of HSE06's gap. In our tests on crystals other than halides to which it gave 4 to 6 eV, HSE06 missed 14 measured band gaps by 0.4 eV on average, nearly always too narrow, and 28 edges of absorption by as much, either way."]}, "run_times": {"this_property": ["HSE06 single point with band energies (14 atoms, 24 k-points, bands at 7 k-points): 16 s on 16 vCPUs (AMD EPYC).", "r²SCAN single point with independent-particle optics, 2 runs (14 atoms, 72 k-points): 14 s (1 k-point for the optics, 37 empty bands) and 5.1 min (59 empty bands) on 4 vCPUs (AMD EPYC).", "Together these used 26 vCPU-minutes."]}}